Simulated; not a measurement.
{"formula": "Y2MgIr3Ge4", "space_group": "P-4m2", "property": "electric field gradients and quadrupole couplings", "method": {"name": "r²SCAN", "program": "dft", "known_error": "These runs use's own PAW data, which differ from the ground state's."}, "notes": ["The gradients are for atoms at rest. Vzz is the tensor's principal value of largest size. A coupling is the size of eQVzz/h, for the isotope's tabulated quadrupole moment Q (Stone, IAEA, INDC(NDS)-0833, 2021). A site's number counts its element's sites in the structure's order.", "Spin–orbit coupling is left out, which can move the gradients at and beside Ir. In our tests it moved some heavy elements' by next to nothing, and Bi's in Bi₂Se₃ by over half."], "caution": "Some of these results are doubtful; see the notes after them.", "structure": {"cell": {"a": 4.185, "c": 10.461}, "sites": [["Y", "2g", 0, 0.5, 0.2614], ["Mg", "1a", 0, 0, 0], ["Ir", "1b", 0.5, 0.5, 0], ["Ir", "2g", 0, 0.5, 0.624], ["Ge", "1c", 0.5, 0.5, 0.5], ["Ge", "1d", 0, 0, 0.5], ["Ge", "2g", 0, 0.5, 0.8543]], "relaxed_in": "r²SCAN", "starting_structure": "a calculated one from the Alexandria database"}, "values": {"sites": {"Y": {"Vzz_1e21_V_per_m2": 3.81, "asymmetry": 0.18}, "Mg": {"Vzz_1e21_V_per_m2": 0.78, "asymmetry": 0.0, "isotope": "25Mg", "quadrupole_coupling_size_MHz": 3.76, "highest_NQR_line_MHz": 1.13}, "Ir1": {"Vzz_1e21_V_per_m2": -5.3, "asymmetry": 0.0, "Vzz_axis": "along c", "isotope": "191Ir", "quadrupole_coupling_size_MHz": 104, "highest_NQR_line_MHz": 52.2}, "Ir2": {"Vzz_1e21_V_per_m2": 0.78, "asymmetry": 0.32, "Vzz_axis": "at right angles to c", "isotope": "191Ir", "quadrupole_coupling_size_MHz": 15.4, "highest_NQR_line_MHz": 7.84}, "Ge1": {"Vzz_1e21_V_per_m2": -3.31, "asymmetry": 0.0, "isotope": "73Ge", "quadrupole_coupling_size_MHz": 15.7, "highest_NQR_line_MHz": 2.61}, "Ge2": {"Vzz_1e21_V_per_m2": -3.35, "asymmetry": 0.0, "isotope": "73Ge", "quadrupole_coupling_size_MHz": 15.9, "highest_NQR_line_MHz": 2.65}, "Ge3": {"Vzz_1e21_V_per_m2": -2.71, "asymmetry": 0.45, "isotope": "73Ge", "quadrupole_coupling_size_MHz": 12.9, "highest_NQR_line_MHz": 2.11}}}, "ground_state": {"method": "r²SCAN", "program": "dft", "energy_above_hull_meV_per_atom": 91, "magnetic_order": "none"}, "notes_on_the_results": {"notes": ["At Ir2, a coarser mesh of k-points changes the gradient by 20%.", "By Löwdin's projections in the DFT code, Ir1's d orbitals hold 8.22 electrons, and dxy + dx²−y² − (dxz + dyz)/2 − dz² is +0.07, with z along the axis of Vzz; Ir2's d orbitals hold 8.15 electrons, and dxy + dx²−y² − (dxz + dyz)/2 − dz² is +0.04, with z along the axis of Vzz. These counts move charge from anions to cations, so they compare only between sites with like neighbours, and to about 0.03 electron. A positive imbalance makes Vzz more positive, but uneven p orbitals, which aren't counted, often outweigh it.", "The gradient at Ir1 and Ir2 is less sure than the known error says.", "At Y, Mg, Ge1, Ge2 and Ge3, a coarser mesh of k-points may change the gradient by up to a quarter, or by 0.04 × 10²¹ V/m² where it is small."]}, "run_times": {"this_property": ["r²SCAN single point with electric field gradients (10 atoms, 2,250 k-points): 3.5 min on 4 vCPUs (Intel Xeon).", "r²SCAN single point with electric field gradients on a coarser k-mesh as a check (10 atoms, 968 k-points): 66 s on 4 vCPUs (Intel Xeon).", "r²SCAN single point (10 atoms, 486 k-points): 75 s on 4 vCPUs (Intel Xeon).", "Together these used 23 vCPU-minutes."]}}